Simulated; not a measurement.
{"formula": "Fe2HfSb", "space_group": "P6_3/mmc", "property": "Mössbauer parameters", "of": {"nucleus": "121Sb"}, "method": {"name": "r²SCAN", "program": "dft", "known_error": "In our tests its isomer shifts missed 16 measured ones by 0.5 mm/s on average, and its quadrupole couplings missed 83 measured ones of various elements, three of them Sb's, by 10% in the median."}, "notes": ["The parameters are for atoms at rest. Velocities are for the γ ray of 37.13 keV. The coupling is eQVzz, for the ground level's tabulated quadrupole moment Q of −543 mb (Stone, IAEA, INDC(NDS)-0833, 2021).", "The hyperfine field rests on the calculated magnetic order, leaves out its orbital and dipolar parts, and isn't given as a value. At Sb in Pd₂MnSb it was 15% too large (Phys. Rev. C 13, OSTI 7362589).", "The isomer shift is against InSb, from the density at the nucleus by a straight line that is fitted to the measured shifts of 16 sites. In our tests that line put InSb itself at +0.47 mm/s, and not at zero. How well it ranks similar crystals hasn't been tested.", "Spin–orbit coupling is left out, which can move the gradients at and beside Hf and Sb. In our tests it moved some heavy elements' by next to nothing, and Bi's in Bi₂Se₃ by over half.", "The gradients are those of the magnetic state, whose order, uneven filling of the orbitals or slight distortion can give a site a gradient or an asymmetry that the structure's symmetry forbids.", "The remaining notes are on the crystal's structure and ground state.", "r²SCAN puts the magnetic metals Cr, Fe and Co too low in energy beside many of their compounds, so one that has been made can seem unstable, most of all where that element is among its competing phases.", "r²SCAN can give a metal moments that are too large, or that the real one lacks, and can choose the wrong order."], "values": {"sites": {"Sb": {"isomer_shift_mm_per_s": 2.9, "quadrupole_coupling_mm_per_s": -2.52, "Vzz_1e21_V_per_m2": 5.76, "asymmetry": 0.17, "Vzz_axis": "at 82° to its shortest bond (to Fe)", "contact_hyperfine_field_T": null}}}, "structure": {"cell": {"a": 4.3, "c": 8.152}, "sites": [["Fe", "4f", "1/3", "2/3", 0.6035], ["Hf", "2c", "1/3", "2/3", 0.25], ["Sb", "2a", 0, 0, 0]], "relaxed_in": "r²SCAN", "starting_structure": "a calculated one from the Alexandria database"}, "ground_state": {"method": "r²SCAN", "program": "dft", "energy_above_hull_meV_per_atom": 193, "magnetic_order": "antiferromagnetic"}, "notes_on_the_results": {"notes": ["At Sb the calculation gives a contact hyperfine field of zero.", "By Löwdin's projections, Sb's valence shell holds 1.49 s and 3.73 p electrons, of which the p orbital along the axis of Vzz holds 1.22 electrons, and the two across it 1.26 each on average. These counts move charge from anions to cations, so they compare only between sites with like neighbours, and to about 0.03 electron. In our tests an imbalance of under 0.2 electron followed the gradient poorly. In a few test crystals an s electron was worth about −19 mm/s of shift, and a p electron +1."]}, "run_times": {"this_property": ["r²SCAN single point with electric field gradients, 2 runs (16 atoms, spin-polarised): 66 s (756 k-points) and 67 s (360 k-points) on 16 vCPUs (Intel Xeon).", "r²SCAN single point (16 atoms, 360 k-points, spin-polarised): 77 s on 16 vCPUs (Intel Xeon).", "Together these used 56 vCPU-minutes."]}}